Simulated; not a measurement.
{"property": "binding energies and charge levels of a defect pair", "host": "silicon", "formula": "Si", "space_group": "Fd-3m", "defect": "Au on a site of Si next to Te on a site of Si", "symbol": "Au_Si–Te_Si", "method": "The defects' values and the gaps are calculated by DFT, and not measured. The main ones are the hybrid HSE06's, with r²SCAN's beside them where those were obtained. The program is the DFT code, a plane-wave PAW code, at 420 eV, with one mean-value k-point in each supercell. In every functional the cell is held at r²SCAN's lattice, and the host's sites and the distances between them are r²SCAN's. At each charge r²SCAN relaxed many starts in the small cell (sites, bonds made or broken, spins and random moves), and the best of those in the main cell. HSE06 then relaxed the best few at the charges that might be stable, with further starts where a carrier might settle on one atom. In the main cell the lowest states' energies add r²SCAN's change from that k-point to a 2×2×2 mesh. Charged cells have Kumagai and Oba's correction (Phys. Rev. B 89, 195205), by our own code, with the static permittivity. Band edges are the perfect crystal's in the same functional, a hybrid's from a coarse mesh plus r²SCAN's change to a fine one, and they aren't shifted to the measured gap. As a check of the size, r²SCAN's lowest structures were relaxed again in the large cell. There is no spin–orbit coupling, dispersion term or vibrational energy. Each run's spin is collinear and fixed. Open shells with no net spin were tried only on dangling bonds in a covalent crystal, or where some moments had turned over by themselves. Holes on separate anions were mostly tried only with parallel spins, so their net spin is undecided.", "known_error": "Against 60 measured levels of pairs, most of them in Si and none a deep one in an oxide, this method's HSE06 missed by 0.09 eV on average and by at most 0.42, so close levels or spins may be in the wrong order, and 14 of the 60 came out metastable or at or beyond a band's edge. Against 18 measured binding energies HSE06 missed by 0.21 eV on average and by at most 0.74, nearly always binding too strongly. Other functionals' values weren't checked against measurements. Levels in wide-gap oxides and nitrides are probably less sure, since they move with the share of exact exchange. The large cell moved about 95% of r²SCAN's levels and bindings by 0.09 eV or less, though it tends to move a layered host's further. Searching 61 defects again, with three times the random moves, found a lower state in HSE06 for 5 of them, by 0.2 to 0.5 eV, and at 7 of 183 stable charges.", "definitions": "The two parts are nearest neighbours of their kinds of site, and an interstitial lies beside its partner or on an atom beside it. A binding energy is the separate parts' energy less the pair's, so it's positive where they attract. At a fixed charge the parts share it in the cheapest way that their counted states allow, which may leave a hole (h⁺) or an electron (e⁻) to the crystal. At a given Fermi level each has its own stable charge, and electrons come and go at that level. A neutral defect is the lowest of its neutral state and its charged ones with their carriers given to the crystal, at the band's edge or self-trapped. Each charge has the lowest sites, shape and spin that were found for it, so a level may join states on unlike sites. Levels are thermodynamic. Stable charges, structures and unlabelled values are HSE06's. A level at or just beyond an edge is of a localised state, and may lie inside the real gap, above all where HSE06's is too narrow. Another functional's values are for the same charges, from its own valence band, and may lie outside its own gap. They're left out where no such state was obtained in it, or its lowest isn't counted. A state isn't counted if a carrier has over 30% of its weight spread on the far half of the atoms, so shallow, hydrogen-like levels are missing, and such a donor or acceptor shows as charged across the gap. Nor is one in which the host breaks down at an extreme charge, by joining its anions with more holes than the parts bring or by further atoms leaving their sites, though most that have a milder charge's shape do count, as do most pairs with v_O at +2. Such states weren't searched in full. A state's energy is its cell's less the perfect cell's, with its electrons exchanged at the valence band's top and no reservoir for its atoms. Its nearest atoms are in Å from its middle. An atom's moment is the spin in its share of the cell, which can be a neighbour's dangling bond's. A small v is a vacancy.", "notes_with_values_in_HSE06_unless_they_name_another_method": ["Some of these results are doubtful; see the notes after them."], "band_gap_eV": {"HSE06": 1.14, "r2SCAN": 0.77}, "binding_energies": {"at_fixed_charge": [{"reaction": "Au_Si(-1) + Te_Si(+2) → Au_Si–Te_Si(+1)", "binding_eV": {"HSE06": 1.56, "r2SCAN": 1.53, "r2SCAN_in_the_large_cell": 1.52}}, {"reaction": "Au_Si(-1) + Te_Si(+1) → Au_Si–Te_Si(0)", "binding_eV": {"HSE06": 1.81, "r2SCAN": 1.64, "r2SCAN_in_the_large_cell": 1.63}}, {"reaction": "Au_Si(-1) + Te_Si(0) → Au_Si–Te_Si(-1)", "binding_eV": {"HSE06": 1.92, "r2SCAN": 1.61, "r2SCAN_in_the_large_cell": 1.58}}], "by_fermi_level_in_HSE06": [{"fermi_level": "the valence band's top", "reaction": "Au_Si(+1) + Te_Si(+2) + 2 e⁻ → Au_Si–Te_Si(+1)", "binding_eV": {"HSE06": 0.69}}, {"fermi_level": "mid-gap", "reaction": "Au_Si(0) + Te_Si(+2) + 2 e⁻ → Au_Si–Te_Si(0)", "binding_eV": {"HSE06": 1.54}}, {"fermi_level": "the conduction band's bottom", "reaction": "Au_Si(-1) + Te_Si(0) → Au_Si–Te_Si(-1)", "binding_eV": {"HSE06": 1.92}}], "between_neutral_defects_in_HSE06": {"binding_eV": {"HSE06": 2.14}, "with_their_carriers_in_the_crystal": []}, "further_apart_in_r2SCAN": {"charge": -1, "about": "Some pairings beyond nearest neighbours, on the nearest pair's kinds of site, each relaxed once at its spin, with no search. A negative energy means that it's bound more strongly.", "pairings": [{"sites_apart_Å": 3.85, "energy_above_the_nearest_pair_eV": {"r2SCAN": 0.81}}, {"sites_apart_Å": 4.52, "energy_above_the_nearest_pair_eV": {"r2SCAN": 1.1}}]}}, "stable_charges_in_HSE06": [1, 0, -1], "charge_transition_levels": [{"transition": "(+1/0)", "above_valence_band_eV": {"HSE06": 0.48, "r2SCAN": 0.3, "r2SCAN_in_the_large_cell": 0.29}, "below_conduction_band_in_HSE06_eV": 0.66}, {"transition": "(0/-1)", "above_valence_band_eV": {"HSE06": 0.9, "r2SCAN": 0.71, "r2SCAN_in_the_large_cell": 0.71}, "below_conduction_band_in_HSE06_eV": 0.24}], "levels_at_or_just_beyond_an_edge_in_HSE06": [{"transition": "(+2/+1)", "above_valence_band_eV": {"HSE06": 0.0, "r2SCAN": -0.12, "r2SCAN_in_the_large_cell": -0.08}, "below_conduction_band_in_HSE06_eV": 1.14}], "parts_alone": {"Au_Si": {"stable_charges_in_HSE06": [1, 0, -1], "charge_transition_levels": [{"transition": "(+1/0)", "above_valence_band_eV": {"HSE06": 0.19, "r2SCAN": 0.08, "r2SCAN_in_the_large_cell": 0.1}, "below_conduction_band_in_HSE06_eV": 0.96}, {"transition": "(0/-1)", "above_valence_band_eV": {"HSE06": 0.68, "r2SCAN": 0.52, "r2SCAN_in_the_large_cell": 0.51}, "below_conduction_band_in_HSE06_eV": 0.46}], "levels_at_or_just_beyond_an_edge_in_HSE06": [{"transition": "(+2/+1)", "above_valence_band_eV": {"HSE06": -0.08, "r2SCAN": -0.15, "r2SCAN_in_the_large_cell": -0.1}, "below_conduction_band_in_HSE06_eV": 1.23}, {"transition": "(-1/-2)", "above_valence_band_eV": {"HSE06": 1.18, "r2SCAN": 0.94, "r2SCAN_in_the_large_cell": 0.93}, "below_conduction_band_in_HSE06_eV": -0.04}]}, "Te_Si": {"stable_charges_in_HSE06": [2, 1, 0], "charge_transition_levels": [{"transition": "(+2/+1)", "above_valence_band_eV": {"HSE06": 0.74, "r2SCAN": 0.4, "r2SCAN_in_the_large_cell": 0.4}, "below_conduction_band_in_HSE06_eV": 0.41}, {"transition": "(+1/0)", "above_valence_band_eV": {"HSE06": 1.01, "r2SCAN": 0.68, "r2SCAN_in_the_large_cell": 0.66}, "below_conduction_band_in_HSE06_eV": 0.13}]}}, "states": [{"method": "HSE06, with r²SCAN's change to the finer mesh in its energy", "charge": 3, "stable_for_fermi_levels_eV": null, "net_spin_μB": 0, "structure": "One Te lies on a 4-fold site of Si, with 3 Si at 2.56 to 2.58 Å and 1 Au at 2.71 Å. One Au lies on a 4-fold site of Si, with 3 Si at 2.43 to 2.45 Å and 1 Te at 2.71 Å. Those two atoms are 2.71 Å apart.", "energy_eV": {"HSE06": -18861.939}, "of_which_Kumagai_Oba_correction_eV": 1.125}, {"method": "HSE06, with r²SCAN's change to the finer mesh in its energy", "charge": 2, "stable_for_fermi_levels_eV": null, "net_spin_μB": 1, "structure": "One Au lies on a 4-fold site of Si, with 3 Si at 2.41 to 2.42 Å and 1 Te at 2.74 Å. One Te lies on a 4-fold site of Si, with 3 Si at 2.57 Å and 1 Au at 2.74 Å. Those two atoms are 2.74 Å apart. Its largest moments, in μB, are 0.25 on Si and 0.18 on Au.", "energy_eV": {"HSE06": -18862.257}, "of_which_Kumagai_Oba_correction_eV": 0.58}, {"method": "HSE06, with r²SCAN's change to the finer mesh in its energy", "charge": 1, "stable_for_fermi_levels_eV": [0.0, 0.48], "net_spin_μB": 2, "structure": "One Au lies on a 4-fold site of Si, with 3 Si at 2.39 to 2.40 Å and 1 Te at 2.75 Å. One Te lies on a 4-fold site of Si, with 3 Si at 2.56 to 2.57 Å and 1 Au at 2.75 Å. Those two atoms are 2.75 Å apart. Its largest moments, in μB, are 0.37 on Au, 0.26 on Si, 0.26 on Si and 0.26 on Si.", "energy_eV": {"HSE06": -18862.255}, "of_which_Kumagai_Oba_correction_eV": 0.2, "nearest_atoms": ["Au -0.80 -0.80 -0.79", "Te 0.80 0.80 0.79", "Si -2.09 -2.09 0.76", "Si 0.76 -2.10 -2.08", "Si -2.10 0.76 -2.08", "Si 2.26 2.26 -0.73", "Si 2.25 -0.73 2.26", "Si -0.73 2.25 2.26"], "next_state_found": {"method": "HSE06, with r²SCAN's change to the finer mesh in its energy", "higher_by_eV": {"HSE06": 0.01}, "net_spin_μB": 0, "structure": "One Au lies 0.36 Å from a 4-fold site of Si, with 3 Si at 2.36 to 2.39 Å and 1 Te at 2.77 Å. One Te lies on a 4-fold site of Si, with 3 Si at 2.56 to 2.57 Å and 1 Au at 2.77 Å. Those two atoms are 2.77 Å apart."}}, {"method": "HSE06, with r²SCAN's change to the finer mesh in its energy", "charge": 0, "stable_for_fermi_levels_eV": [0.48, 0.9], "net_spin_μB": 1, "structure": "One Au lies 0.36 Å from a 4-fold site of Si, with 3 Si at 2.35 to 2.38 Å and 1 Te at 2.75 Å. One Te lies on a 4-fold site of Si, with 3 Si at 2.56 to 2.57 Å and 1 Au at 2.75 Å. Those two atoms are 2.75 Å apart. Its largest moments, in μB, are 0.20 on Au, 0.18 on Si and 0.18 on Si.", "energy_eV": {"HSE06": -18861.775}, "of_which_Kumagai_Oba_correction_eV": 0, "nearest_atoms": ["Au -0.81 -0.81 -0.75", "Te 0.81 0.81 0.75", "Si -2.04 -2.04 0.84", "Si 0.79 -1.93 -2.10", "Si -1.93 0.79 -2.10", "Si 2.29 2.30 -0.72", "Si 2.28 -0.67 2.25", "Si -0.67 2.28 2.25"]}, {"method": "HSE06, with r²SCAN's change to the finer mesh in its energy", "charge": -1, "stable_for_fermi_levels_eV": [0.9, 1.14], "net_spin_μB": 0, "structure": "One Au lies 0.37 Å from a 4-fold site of Si, with 3 Si at 2.34 to 2.35 Å and 1 Te at 2.71 Å. One Te lies on a 4-fold site of Si, with 3 Si at 2.56 to 2.57 Å and 1 Au at 2.71 Å. Those two atoms are 2.71 Å apart.", "energy_eV": {"HSE06": -18860.871}, "of_which_Kumagai_Oba_correction_eV": -0.005, "nearest_atoms": ["Au 0.78 -0.78 -0.78", "Te -0.78 0.78 0.78", "Si 1.98 0.84 -1.98", "Si 1.99 -1.98 0.84", "Si -0.84 -1.98 -1.99", "Si -2.28 2.28 -0.66", "Si 0.66 2.28 2.28", "Si -2.28 -0.66 2.28"]}], "search": {"charges_tried": [-3, -2, -1, 0, 1, 2, 3, 4, 5], "r2SCAN_relaxations_in_the_small_cell": 393, "r2SCAN_relaxations_in_the_main_cell": 20, "HSE06_relaxations": 6}, "host_crystal": {"lattice": "relaxed in r²SCAN", "primitive_cell_Å": ["0.0000 2.7221 -2.7221", "-2.7221 -2.7221 0.0000", "0.0000 2.7221 2.7221"], "atoms_Å": ["Si -2.0415 0.6805 -2.0416", "Si -0.6805 2.0416 2.0416"], "static_permittivity_in_r2SCAN_xx_yy_zz": [11.7, 11.7, 11.7], "supercells": {"small": {"atoms": 64, "nearest_image_Å": 10.9}, "main": {"atoms": 216, "nearest_image_Å": 16.3, "matrix": [[-3, -6, -3], [-3, 0, 3], [-3, 0, -3]], "k_point": [0.23, -0.23, -0.25]}, "large": {"atoms": 512, "nearest_image_Å": 21.8}}}, "notes_on_the_results": {"notes_with_values_in_HSE06_unless_they_name_another_method": ["Au_Si–Te_Si(+1) has another spin within 0.1 eV, so its spin is undecided.", "Au_Si(+1) has another spin within 0.1 eV, so its spin is undecided.", "Au_Si(0) has another spin within 0.1 eV, so its spin is undecided.", "Au_Si(-1) has another spin within 0.1 eV, so its spin is undecided."]}, "run_times": ["search of many r²SCAN relaxations, four at a time, in the small cell, 14 runs (64 atoms): 427 to 1,202 s each on 16 vCPUs (AMD EPYC).", "r²SCAN relaxation, in the main cell, 24 runs: 70 to 501 s each on 8 vCPUs (AMD EPYC).", "HSE06 band edges, in the primitive cell (2 atoms): 7 s on 32 vCPUs (AMD EPYC).", "r²SCAN band edges, in the primitive cell, 2 runs (2 atoms): 6 to 14 s each on 32 vCPUs (AMD EPYC).", "HSE06 relaxation, in the main cell, 7 runs: 7 to 19 s each on one H100.", "r²SCAN single point, in the main cell on 2×2×2 k-points, 18 runs: 87 to 353 s each on 16 vCPUs (AMD EPYC).", "r²SCAN single point, in the main cell, 6 runs: 70 to 186 s each on 8 vCPUs (AMD EPYC).", "r²SCAN relaxation, in the large cell: 113 s on 32 vCPUs (AMD EPYC).", "r²SCAN relaxation, in the large cell, 4 runs: 10 to 17 s each on one H100."]}